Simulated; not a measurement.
{"formula": "WO3", "space_group": "P-42_1m", "property": "point defect", "of": {"defect": "S on O's site", "site": ["O", "4e", 0.2437, 0.7437, 0.5093]}, "method": {"name": "r²SCAN supercell at one k-point, searched from several starting structures in PBEsol, relaxed in VASP, given its energies by single points in our DFT code, corrected for its size, and set against HSE06's band edges", "program": "VASP 6.6.1 for the supercells' structures, with our DFT code for their energies, our DFT code for the band edges and the permittivity, and pydefect 0.10.1 for the correction", "known_error": "This sort of defect wasn't checked systematically, but donors' levels deeper than 0.1 eV were 0.4 eV from measured ones on average, and anion vacancies' 0.6 eV; formation energies were 0.5 eV off for Schottky and Frenkel pairs, nearly all in halides, and a like calculation of neutral oxygen vacancies was 0.8 eV off. All those tests but the oxygen vacancies' had VASP's energies for the supercells, and not our DFT code's. The cells weren't relaxed again in our DFT code, which would usually change the energies only slightly. A capture's relaxation and emission peak are more sensitive to that."}, "notes": ["The remaining notes are on the crystal's structure and ground state.", "The gap in r²SCAN is typically 20 to 30% too narrow, by our tests."], "caution": "Some of these results are doubtful; see the notes after them.", "values": {"host_band_gap_eV": 2.48, "stable_charges": [4, 0], "further_charges_may_be_stable": true, "transition_levels": [{"charges": "+4/0", "above_valence_band_eV": null, "below_conduction_band_eV": null}], "formation_energy_with_fermi_level_at_valence_band_top_eV": {"+4": null, "+2": null, "+1": -0.39, "0": 1.53}, "formation_energy_with_fermi_level_in_mid_gap_eV": null, "growth_for_these_energies": {"favours_the_defect": "most", "chemical_potentials_from_elements_at_0_K_eV": {"S": 0.0, "O": -2.15}, "in_equilibrium_with": ["elemental S", "solid W₉O₂₆ (structure by analogy)"]}, "capture_of_a_carrier": {"charge_before": 0, "captures": "hole", "zero_phonon_line_eV": 1.92, "relaxation_energy_eV": 0.94, "mean_phonon_energy_meV": 58, "huang_rhys_factor": 16.1, "classical_barrier_to_nonradiative_capture_eV": 0.26, "emission_peak_if_radiative_eV": 0.98, "emission_width_at_300_K_eV": 0.61}}, "structure": {"cell": {"a": 7.563, "c": 3.901}, "sites": [["W", "4e", 0.2309, 0.7309, 0.0599], ["O", "4e", 0.2437, 0.7437, 0.5093], ["O", "8f", 0.0057, 0.2509, 0.005]], "relaxed_in": "r²SCAN", "starting_structure": "a calculated one from the Materials Project"}, "ground_state": {"method": "r²SCAN", "program": "our DFT code", "energy_above_hull_meV_per_atom": 0, "magnetic_order": "none"}, "notes_on_the_results": {"notes": ["The perfect crystal gains by a distortion that a defect or a carrier set off in another calculation, so it is probably unstable at 0 K, and these numbers are for the undistorted form.", "Charges from +4 to −2 were calculated, in a supercell of 64 atoms whose images lie 10.7 Å apart. There, at one mean-value k-point, away from Γ, VASP relaxed 21 defect structures with PBEsol, and then, with r²SCAN, the best at each charge that the defect held. A relaxation stops, often at its first step in the second functional, once it is predicted to gain under 4 meV more in the first or 8 meV in the second, and that gain is counted. One that runs out of steps may have up to 50 meV left. The size correction (after Kumagai and Oba) uses a static permittivity of 11 to 32 by axis. Of two sites it is on the one that is lowest at a charge of 0, by 0.14 eV in PBEsol. Its other charges were started only there, and on another site its levels may differ.", "Aligned by the mean electrostatic potential, HSE06's valence-band top lies 0.67 eV below r²SCAN's, and its conduction-band bottom 0.28 eV above r²SCAN's, whose gap is 1.52 eV with the supercell's settings. These values leave out spin–orbit coupling, which narrows the ground state's gap by 0.07 eV. Unless it is said below, a deep level stays put while those edges move, so its depth changes by that edge's shift.", "The formation energies and levels are from single points in our DFT code with r²SCAN, at the same k-point, on the structures that VASP relaxed: the perfect cell's and the defect's at charges of +4, +3, +2, +1 and 0. The elements' energies are our DFT code's too, as the chemical potentials are. The structures, the spins, the orbitals that decide which states count and the relaxation that follows a capture are VASP's. So are r²SCAN's own gap and band edges above, and the energy by which the perfect crystal traps a carrier, which therefore compares only roughly with the energies here.", "At a charge of 0, it has 2 W at 2.22 to 2.49 Å, where O had 2 W at 1.76 to 2.15 Å, and lies 0.9 Å off the site. At a charge of +4, it has 2 O at 1.61 Å, where O had 1 W at 1.76 Å (of which 1 W is now 2.62 Å away), and lies 1.6 Å off the site, and one O atom has moved 0.9 Å towards the defect's site.", "At a charge of +2 it or the atoms near it can rearrange, but the best such structure that was found didn't come out stable: it has 1 O at 1.73 Å, where O had 1 W at 1.76 Å (of which 1 W is now 2.62 Å away), and lies 1.2 Å off the site.", "At a charge of 0 the defect can capture a hole from the valence-band top, which frees 1.92 eV. The atoms then move, by 4.0 amu^½ Å in mass-weighted distance, and give 0.94 eV to phonons, so the emission peaks at 0.98 eV. Of that relaxation, 0.36 eV is the correction for the cell's size, mostly for the ions' polarisation beyond it. The motion and its forces are only those within the cell. By the forces that set off that motion, the phonons' mean energy is 58 meV, and so the Huang–Rhys factor is 16. That makes the band 0.55 eV wide at half its height in the cold, and 0.61 eV at 300 K. The two states' parabolas cross 0.26 eV up, which is the classical barrier to capture without light. Any error in HSE06's gap passes into these energies. This capture is at the level (+1/0), 1.92 eV above the valence-band top and 0.56 eV below the conduction-band bottom. That isn't among the levels above, since the state at a charge of +1 didn't come out stable. In that state, with one unpaired electron and 66% of the atoms' spin on one S, it has 2 W at 2.44 to 2.49 Å and 6 O at 2.66 to 2.96 Å, where O had 2 W at 1.76 to 2.15 Å and 4 O at 2.68 to 2.76 Å, and lies 0.9 Å off the site. Stiff modes rule the phonons' mean energy, so the Huang–Rhys factor is a lower bound. The hole is taken from its band's edge, though by this method it first traps itself in this crystal, by perhaps 0.19 eV, which would lower the zero-phonon line by as much. In our tests in GaN, this method's emission peaks were 0.15 to 0.9 eV too low.", "O₂ is taken as no richer than at 1000 K and 1 bar, and all else is at 0 K. With the Fermi level near enough to the valence-band top its energy is below zero, so it would form until it had pushed the Fermi level back.", "No charge more positive than +4 was calculated, though it may reach one, so a level may be missing, and the formation energy too high. An electron that might trap itself beside it wasn't sought. Only the nearest neighbours are listed, so longer bonds may be left out. In such a compound of W, HSE06's gap may be too wide as well as too narrow, and the levels' depths err with it. The edges' error also passes into the formation energies of charged states, and of those with a shallow or localised carrier.", "Another form of this crystal is 4 meV per atom lower, so this one may be unstable to a distortion that this supercell can't hold.", "At one or more charges, the potentials at the distant atoms, on which the correction for the supercell's size is aligned, disagree among themselves. So that correction is unusually uncertain there, and the values that it's likeliest to spoil aren't given.", "With two or more holes, this defect may have a lower structure than the search found, since the atoms around it can then bond or move in more ways than were tried. So the values that this is likeliest to change aren't given, and the others are for the structures that were found."]}, "run_times": {"this_property": ["Our DFT code, r²SCAN single point, 7 runs: from 10 s (16 atoms, 54 k-points) to 82 s (64 atoms, 1 k-point, spin-polarised, charged cell) on 4 vCPUs, summing to 5.8 min.", "Our DFT code, HSE06 single point with band energies (16 atoms, 54 k-points, bands at 1 k-point): 31 s on 16 vCPUs (AMD EPYC).", "Our DFT code, r²SCAN single point with band energies (16 atoms, 108 k-points, bands at 4 k-points): 14 s on 4 vCPUs (AMD EPYC).", "Our DFT code, r²SCAN DFPT Γ-point phonons, permittivity and Born charges with their ground state (16 atoms, 72 k-points, further k-points of its own for the field's response): 56 s on 16 vCPUs (AMD EPYC).", "pydefect, finite-size charge corrections, 25 runs: 2 to 3 s each on 4 vCPUs (AMD EPYC), summing to 57 s.", "Its runs, timed or not, include those on the perfect crystal, and any on an element, but not those behind its hull of competing phases."]}}